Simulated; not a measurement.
{"formula": "NiPtF6", "space_group": "Fm-3m", "property": "magnetic ground state among collinear orders", "method": {"name": "r²SCAN+U (U = 2.4 eV on Ni)", "program": "dft", "known_error": "On oxides and halides with a U in our tests, it told rightly whether a magnet has a net moment or is an antiferromagnet in 158 of 184, missed measured ordered moments by 0.3 μB on average, and gave an order to 10 of 11 that really have none. Its competing phases and elements may have used any of our builds. Put on one zero, their energies agreed within 0.13 meV per atom in nine of ten, but about one magnetic run in fifty ended in another state."}, "notes": ["The moments are spins alone, and a site's is that within a sphere whose radius is about 0.4 of its atom's shortest bond.", "The values with spin–orbit coupling rest on a further run, with no atom moved and the spins started along c. All the others leave it out.", "In our tests on five chlorides and bromides, the gap in r²SCAN with a U was up to 1.5 eV too narrow. We have tested no fluoride, whose gap may be several eV too narrow.", "With spin–orbit coupling a gap in r²SCAN+U is usually too narrow, so it needn't be nearer the real one than the gap without."], "caution": "Some of these results are doubtful; see the notes after them.", "values": {"magnetic_order": "antiferromagnetic", "kind_of_order_is_decided_in_this_method": true, "net_moment_μB_per_formula_unit": 0.0, "site_moments_μB": {"Ni": [1.74, -1.74]}, "with_spin_orbit": {"sizes_of_spin_moments_μB": {"Ni": 1.74}}, "without_it_on_the_same_k_points": {"sizes_of_spin_moments_μB": {"Ni": 1.74}}, "list_of_orders": [{"order": "the ground state's order (spins opposed in half of the Ni–Ni pairs at 5.55 Å)", "energy_meV_per_magnetic_atom": -14.9}, {"order": "spins opposed in 2/3 of the Ni–Ni pairs at 5.55 Å", "energy_meV_per_magnetic_atom": -1.3}, {"order": "parallel spins", "energy_meV_per_magnetic_atom": 0}, {"order": "no moments", "energy_meV_per_magnetic_atom": 2686}]}, "measured": ["Measured on NiPtF6 (LiSbF6 type, R-3): saturation moment per atom 0.136 μB (4.2 K, magnetization vs 1/H).", "Measured on NiPtF6 (phase not stated): saturation moment per atom 0.138 μB (4.2 K)."], "structure": {"cell": {"a": 7.844}, "sites": [["Ni", "4a", 0, 0, 0], ["Pt", "4b", 0.5, 0.5, 0.5], ["F", "24e", 0.2531, 0, 0]], "relaxed_in": "r²SCAN+U (U = 2.4 eV on Ni)", "starting_structure": "a calculated one from the Alexandria database"}, "ground_state": {"method": "r²SCAN+U", "program": "dft", "energy_above_hull_meV_per_atom": 91}, "notes_on_the_results": {"notes": ["By their coarse meshes of k-points, the list's energies can be several meV off.", "The crystal lies 91 meV per atom above another structure of this formula, a measured one (COD 1536617) in space group R-3.", "Spins are opposed in half of the Ni–Ni pairs at 5.55 Å and in all at 7.84 Å. The spins form alternating (111) layers, 4.5 Å apart.", "This is the lowest state found from four collinear starts. The list's distances and energies, per Ni, are from rougher runs with fewer k-points, on the structure relaxed from parallel spins. With the full k-points, and relaxed only where that promised a gain, this state lies 14.8 meV per Ni below parallel spins. Relaxing this order promised next to no gain, so its structure is the one to which the parallel start relaxed. In the list, the state at +2686 is a metal."]}}